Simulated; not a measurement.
{"formula": "CrFeRh14", "space_group": "P4/mmm", "property": "orbital make-up of the electronic states", "method": {"name": "r²SCAN, with Löwdin's projections of the states", "program": "our DFT code", "known_error": "In our tests on 61 crystals, our DFT code and VASP agreed within 0.05 eV on a centre and 1 point on a share nine times in ten, but another choice of orbitals often changes a share by 10 to 60% of itself, and typically moves a centre by 0.1 eV, or by 0.3 for an early metal's d and 0.7 for a metal's p."}, "notes": ["Our DFT code projects the states on free atoms' orbitals, made orthogonal by Löwdin's method, and our own script averages over energy, so counts and shares are approximate.", "A shell's centre is the mean energy of the middle 80% of its filled states, over all its element's atoms, and its marks are the means around their 10% and 90% points. Its count includes its share of the bonds, so a formally empty shell has one too.", "Energies are from the Fermi level, and states are counted down to −12 eV, or −17 for Cr 3d. A shell may have gaps between its marks, so its centre is a mean and needn't be a level. Weight in a distant band can pull a mark far out, and the centre too.", "Densities of states are of both spins, and are converged to about 5%, except beside narrow peaks and in dips. Those at the Fermi level are averaged over about 0.1 eV, so beside a steep edge they take in its tail.", "The rest of the states lies in shells that aren't named, such as most elements' outer s, or in no orbital, as between the atoms. Most metals' empty p shells aren't projected on, so their neighbours' counts and shares take in part of that weight.", "The remaining notes are on the crystal's structure and ground state.", "r²SCAN puts the magnetic metals Cr, Fe and Co too low in energy beside many of their compounds, so one that has been made can seem unstable, most of all where that element is among its competing phases.", "r²SCAN can give a metal moments that are too large, or that the real one lacks, and can choose the wrong order."], "values": {"filled_shells": {"Cr 3d": {"electrons_per_atom": 4.9, "centre_eV": -2.27, "lower_mark_eV": -4.9, "upper_mark_eV": -0.5}, "Fe 3d": {"electrons_per_atom": 6.4, "centre_eV": -3.68, "lower_mark_eV": -5.5, "upper_mark_eV": -1.0}, "Rh 4d": {"electrons_per_atom": 8.2, "centre_eV": -3.06, "lower_mark_eV": -5.4, "upper_mark_eV": -0.7}}, "states_at_the_fermi_level_per_eV_per_atom": 1.12, "mean_states_per_eV_per_atom_in_ranges_from_the_fermi_level": {"−1.5 to 0 eV": 1.31, "−0.3 to 0 eV": 1.11, "0 to 0.3 eV": 1.14, "0 to 1.5 eV": 1.04}, "shares_at_the_fermi_level_percent": {"Rh 4d": 86, "Cr 3d": 5, "Fe 3d": 3, "the rest": 6}, "states_at_the_fermi_level_per_eV_per_atom_of_its_element": {"Cr 3d": 0.96, "Fe 3d": 0.5, "Rh 4d": 1.1}}, "structure": {"cell": {"a": 5.356, "c": 7.593}, "sites": [["Cr", "1a", 0, 0, 0], ["Fe", "1c", 0.5, 0.5, 0], ["Rh", "1b", 0, 0, 0.5], ["Rh", "1d", 0.5, 0.5, 0.5], ["Rh", "2e", 0, 0.5, 0.5], ["Rh", "2f", 0, 0.5, 0], ["Rh", "8r", 0.2498, 0.2498, 0.2483]], "relaxed_in": "r²SCAN", "starting_structure": "a calculated one from the Alexandria database"}, "ground_state": {"method": "r²SCAN", "program": "our DFT code", "energy_above_hull_meV_per_atom": 14, "magnetic_order": "ferrimagnetic"}, "notes_on_the_results": {"notes": ["Within 1.5 eV of the Fermi level the density of states, per eV and atom and averaged over about 0.1 eV, is highest (1.61) at −1.40 eV. Within 1.5 eV of the Fermi level it is lowest (0.45) at the upper end of that range."]}, "run_times": {"this_property": ["Our DFT code, r²SCAN single point with density of states (64 atoms, 80 k-points, 324-point k-mesh for the density of states, spin-polarised): 37 min on 16 vCPUs (Intel Xeon)."]}}